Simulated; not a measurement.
{"step": "CH3C(CH2)OH* → CH2C(CH2)OH* + H*", "face": "Ni(111)", "about": "Part of a network of reactions for the thermal atomic layer deposition of Ni on itself. The slab was cut from the crystal at rev-vdW-DF2's lattice (a = 3.497 Å), and is 6.1 Å thick, with its lowest 50% of atoms held. It's a magnet in rev-vdW-DF2, with up to 0.7 μB on an atom, and the learned potentials that proposed its structures take no spin. In rev-vdW-DF2's tests of this slab with Cl, CO and an adatom, a finer k-mesh than the energies' moved an energy of adsorption by up to 0.01 eV (0.8%), a wider cell (where the site was the same) by 0.007 eV (0.4%), and more held layers by 0.01 eV (0.6%), where the percentages are of those energies' mean size. r²SCAN+rVV10 makes the clean slab a stronger magnet than rev-vdW-DF2 does (0.81 μB an atom against 0.65), and can stand apart on it: counted from CH₄ and H₂, it puts a C atom 0.48 eV higher, against at most 0.13 on the pure metals without spin.", "method": "Plane-wave PAW DFT in our DFT code. rev-vdW-DF2 made the structures and vibrations, from starts that learned potentials proposed, and r²SCAN+rVV10, optB88-vdW and RPBE are single points on those structures. optB88-vdW is close kin to rev-vdW-DF2, so their agreement shows little, and RPBE has no dispersion, so it binds large fragments too weakly. A star marks what is adsorbed. Each fragment is alone in its cell on a clean face, where a film that grows is crowded and rough. Energies are electronic, with no zero-point energy unless they say so. The slab is Ni64, with its lowest 32 atoms held, in a cell of 0.85 nm² by 22.5 Å, with a dipole correction. Its k-mesh is 2×2 shifted for structures and 3×3 shifted for energies, which are extrapolated from a Gaussian smearing of 0.2 eV. Each energy had a search for lower electronic states. rev-vdW-DF2's also tested for a magnet, and the other methods have spin only where it found one. Wavenumbers are with the slab held still, so by the reduced mass the stretch of a bond to one of its atoms is too low, by up to about half where that atom is much the lighter. Reactants and products are each at their lowest found, and apart, from runs that aren't among those timed here. Free molecules and solids were relaxed in rev-vdW-DF2 too, in cells and meshes of their own, and each method has one cutoff for them and the slab. Atoms count as bonded within 1.22 times the sum of their covalent radii plus 0.1 Å, and hollows of different stacking aren't told apart.", "search": "The learned potential PET-MAD began 18 scans and 40 guesses with the bonds half made, and refined the lowest, which it also tried at 24 other places. Another learned potential climbed from 32 copies of the lowest tops. DFT tried 3 of the lowest paths, and a lower one may exist. Moves between sites and conformers are taken to be faster than the step. One calculator jumped between all these structures, which is the likely cause of any warning on its trajectory's energy.", "known_errors": ["Against 15 barriers of small molecules on Ru, Rh, Ir and NiAl, derived from measurements (three are those of functionals that match molecular beams, one of them RPBE), the mean absolute error was 0.41 eV (46% of the mean size) in rev-vdW-DF2, 0.50 (55%) in r²SCAN+rVV10, 0.35 (39%) in optB88-vdW and 0.16 (18%) in RPBE. On average rev-vdW-DF2 put the 7 from the gas 0.56 eV (77%) too low, the 5 splittings on the surface 0.29 eV (31%) too low and the 3 recombinations 0.28 eV (22%) too high. In rev-vdW-DF2, 29 differences between them of over 0.2 eV (0.87 on average) were 58% off, and 86% had the right sign. So rev-vdW-DF2 missed our pass mark (0.2 eV and 25%, with differences under 50% off and 85% right in sign). RPBE met it. Trends between faces are barely tested. No measured case had a halogen, a precursor or a large ligand, or was on Mo or a silicide.", "A random 162 steps were searched again on PET-MAD alone, about three times as hard and from another seed. In rev-vdW-DF2 its top was over 0.1 eV lower (about 14% of a typical barrier) in 24, and that much higher in 11. Only 10 of the lower ones were converged saddles that lead to the products, and those were at most 0.5 eV lower.", "As a test of the program alone, VASP made r²SCAN+rVV10 single points on the same structures for 1099 steps of smaller fragments without spin. Its barriers differed from our DFT code's by a mean 0.004 eV (0.6% of their mean size), and by at most 0.03."], "outcome": "The top is a saddle that was converged on DFT's forces, with a negative curvature along its mode. DFT relaxations from its two sides gave the structures before and after it. Those could stop at 0.05 eV/Å, so either may be a shelf and no true minimum.", "top_above_the_reactants_eV": {"rev-vdW-DF2": 0.67, "r²SCAN+rVV10": 0.73, "optB88-vdW": 0.78, "RPBE": 0.88, "range": "0.21 eV, 27% of their mean size (0.11 eV without RPBE)"}, "top_above_the_free_molecule_eV": {"rev-vdW-DF2": -0.45, "r²SCAN+rVV10": -0.56, "optB88-vdW": -0.28, "RPBE": 0.95, "range": "1.51 eV, 270% of their mean size (0.28 eV without RPBE)", "signs": "differ, but only by RPBE's"}, "reaction_energy_eV": {"rev-vdW-DF2": -0.2, "r²SCAN+rVV10": -0.29, "optB88-vdW": -0.08, "RPBE": 0.09, "range": "0.38 eV, 230% of their mean size (0.21 eV without RPBE)", "signs": "differ, but only by RPBE's"}, "rates": {"about": "By transition-state theory, at kT/h over the highest in free energy of the top and the two sides, with no tunnelling, diffusion or count of equivalent paths. Where two fragments meet, a constant is per site, and is to be multiplied by both coverages. The adsorbate's atoms vibrate harmonically on a rigid slab, with imaginary modes and those under 50 cm⁻¹ raised to that, which understates the entropy of what is loosely bound.", "°C": [200, 300, 400], "forward": {"rev-vdW-DF2_zero_point_change_to_the_top_eV": -0.16, "rev-vdW-DF2_prefactor_over_the_top_at_300_°C_per_s": "3.2e+12", "log10_rate_constant_per_s": {"rev-vdW-DF2": [7.1, 8.1, 8.8], "r²SCAN+rVV10": [6.5, 7.6, 8.4], "optB88-vdW": [5.9, 7.1, 8.0], "RPBE": [4.8, 6.2, 7.2], "range": [2.3, 1.9, 1.6], "range_without_RPBE": [1.2, 1.0, 0.8]}}, "backward": {"rev-vdW-DF2_zero_point_change_to_the_top_eV": -0.01, "rev-vdW-DF2_prefactor_over_the_top_at_300_°C_per_s": "8.8e+12", "log10_rate_constant_per_s": {"rev-vdW-DF2": [3.8, 5.4, 6.6], "r²SCAN+rVV10": [2.2, 4.1, 5.5], "optB88-vdW": [3.9, 5.6, 6.7], "RPBE": [4.6, 6.1, 7.2], "range": [2.4, 2.0, 1.7], "range_without_RPBE": [1.7, 1.5, 1.2]}}, "from_the_gas": {"about": "Of an ideal gas that is trapped at every collision, and then either leaves or takes this step, on 15 sites a nm².", "collisions_per_site_and_s_at_10_Pa": [11000.0, 9600.0, 8900.0], "log10_chance_per_collision": {"rev-vdW-DF2": [0.0, -0.2, -0.5], "r²SCAN+rVV10": [0.0, 0.0, -0.1], "optB88-vdW": [-0.5, -1.1, -1.6], "RPBE": [-13.5, -11.9, -10.8], "range": [13.5, 11.9, 10.7], "range_without_RPBE": [0.5, 1.1, 1.5]}}}, "in_rev-vdW-DF2": {"apart": {"CH3C(CH2)OH*": "C to 3 Ni; C to 1 Ni", "CH2C(CH2)OH*": "C to 3 Ni (×2); C to 1 Ni", "H*": "H to 3 Ni"}, "along_the_path": {"before": {"eV_against_the_top_on_the_structures_mesh": -0.67, "parting_C5–H6_Å": 1.1, "bonded": "C to 3 Ni; C to 1 Ni"}, "top": {"eV_against_the_top_on_the_structures_mesh": 0.0, "parting_C5–H6_Å": 1.49, "bonded": "C to 3 Ni; H to 1 Ni (×2); C to 1 Ni (×2)"}, "after": {"eV_against_the_top_on_the_structures_mesh": -0.4, "parting_C5–H6_Å": 2.34, "bonded": "C to 3 Ni; C to 1 Ni (×2); H to 3 Ni"}}, "at_the_top": {"bonds_to_the_slab_Å": {"C1–Ni(s)": [2.11, 2.12, 2.22], "H2–Ni(s)": [1.82], "C4–Ni(s)": [2.02], "C5–Ni(s)": [2.15], "H6–Ni(s)": [1.58]}, "own_bonds_Å": {"C1–C4": 1.47, "C4–C5": 1.47, "C4–O9": 1.37}, "bader_charge_e": -0.26, "bader_charges_e": {"C1": -0.28, "C4": 0.47, "C5": -0.12, "O9": -1.06}, "work_function_eV": {"clean": 5.33, "with_it": 4.56}, "d_band_centre_of_the_bonded_atoms_when_clean_eV": -1.46, "moment_of_the_cell_μB": {"clean": 41.45, "with_it": 40.0}, "largest_move_of_a_slab_atom_Å": 0.13, "wavenumbers_cm-1": "929i 83 109 163 191 300 317 386 432 435 474 591 643 708 799 966 1002 1012 1074 1122 1245 1317 1344 1387 1584 2528 2900 2968 3035 3473", "structure_Å": "C1 0.00 0.00 1.65; H2 -1.07 0.36 1.83; H3 0.12 -0.98 2.16; C4 0.97 1.03 2.05; C5 0.53 2.43 2.19; H6 1.04 3.42 1.21; H7 -0.53 2.57 2.41; H8 1.16 2.97 2.91; O9 2.07 0.71 2.79; H10 2.45 -0.14 2.47; Ni(s) 0.07 -1.53 0.04; Ni(s) -1.24 0.60 0.03; Ni(s) 1.30 0.62 0.10; Ni(s) 0.08 2.79 0.12"}}, "notes": ["No barrier was sought between the gas and its adsorbed state."], "run_times": ["a search for a fragment's poses with the learned potential PET-MAD (74 atoms): 510 s on 16 vCPUs (Intel Xeon).", "a search for a step's saddles with the learned potential PET-MAD (74 atoms): 817 s on 16 vCPUs (AMD EPYC).", "rev-vdW-DF2 search for a saddle and its ends in our DFT code, with the learned potential PET-MAD choosing the steps (74 atoms): 1,055 s on 16 vCPUs (AMD EPYC).", "rev-vdW-DF2 relaxation of a slab in our DFT code (64 atoms): 78 s on 16 vCPUs (AMD EPYC).", "rev-vdW-DF2 single point on a slab in our DFT code, with a search for lower electronic states, 3 runs (64 to 74 atoms): 145 to 430 s each on 16 vCPUs (AMD EPYC, Intel Xeon).", "r²SCAN+rVV10 single point on a slab in our DFT code, with a search for lower electronic states, 2 runs (64 to 74 atoms): 550 to 878 s each on 16 vCPUs (Intel Xeon).", "optB88-vdW single point on a slab in our DFT code, with a search for lower electronic states, 2 runs (64 to 74 atoms): 158 to 387 s each on 16 vCPUs (AMD EPYC, Intel Xeon).", "RPBE single point on a slab in our DFT code, with a search for lower electronic states, 2 runs (64 to 74 atoms): 254 to 316 s each on 16 vCPUs (Intel Xeon).", "searches for saddles and their ends with a learned potential, and not DFT (74 atoms): 14 s on one shared H100.", "rev-vdW-DF2 force constants of an adsorbate by finite differences in our DFT code, 2 runs (74 atoms): 597 to 1,018 s each on 16 vCPUs (AMD EPYC, Intel Xeon)."]}